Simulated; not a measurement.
{"formula": "Fe3Sn2", "space_group": "R-3m", "property": "surface energy and work function", "of": {"face": "(0 0 0 1)", "terminations": ["Sn, with Sn at 0.12 Å beneath it as cut", "Sn, with 3 Fe at 0.19 Å beneath it as cut"]}, "method": {"name": "r²SCAN on a slab", "program": "dft", "known_error": "In our r²SCAN tests on four faces of Fe and Ni, work functions were 0.25 to 1.0 eV too low, and Fe's mean surface energy matched measurement; other magnets' are untested."}, "notes": ["The slab was started in the crystal's magnetic order, and no other was tried at the face.", "The surface stress is rough: in our test on one face of a metal, it went from 0.8 to 1.9 N/m with the mesh and the thickness.", "The moments are sizes, for each element's outermost atoms, however deep those lie. Each is within a sphere whose radius is about 0.4 of its atom's shortest bond, so a change in that bond at the face changes the value by that alone.", "The cut breaks 24.4 Fe–Sn (2.73 to 2.76 Å) bonds per nm², for the two new faces together.", "The slab's two sides differ, so its energy and stress are their means, and any pair of numbers is in the order of the terminations.", "The slab is bare and stoichiometric. A learned potential (PET-OMat) chose its cut and starting positions, from which r²SCAN relaxed it, with its middle held. A reconstruction may have been missed, and no other thickness was tried.", "The values leave out spin–orbit coupling.", "The remaining notes are on the crystal's structure and ground state.", "r²SCAN puts the magnetic metals Cr, Fe and Co too low in energy beside many of their compounds, so one that has been made can seem unstable, most of all where that element is among its competing phases. r²SCAN puts grey tin, the reference for Sn, about 0.1 eV per atom too far below white tin, the metal (against the real difference in Mehl et al., arXiv:2010.07168). So a metal's formation energy can be about 0.1 eV too high for each Sn atom, as our fit to measured intermetallics also finds, with a wide scatter. That changes its energy above the hull only where elemental Sn is a competing phase.", "r²SCAN can give a metal moments that are too large, or that the real one lacks, and can choose the wrong order."], "caution": "The crystal's structure or ground state is in some doubt; see the notes after the results.", "values": {"mean_surface_energy_J_per_m2": 0.94, "work_function_eV": [4.54, 4.48], "mean_tensile_surface_stress_averaged_over_directions_N_per_m": 2.2, "outer_atoms_move_out_from_slab_middle_A": [{"Sn": 0.13}, {"Sn": 0.25}], "moment_within_spheres_of_topmost_atoms_μB": [{"Fe": 2.7}, {"Fe": 2.9}], "their_moment_within_spheres_in_the_crystal_μB": [{"Fe": 2.64}, {"Fe": 2.64}]}, "structure": {"cell": {"a": 5.326, "c": 20.006}, "sites": [["Fe", "18h", 0.1598, 0.8402, 0.4469], ["Sn", "6c", 0, 0, 0.1043], ["Sn", "6c", 0, 0, 0.3303]], "relaxed_in": "r²SCAN", "starting_structure": "a calculated one from the Materials Project", "slab": {"atoms": 20, "thickness_A": 13.3, "surface_cell": {"a": 5.33, "b": 5.33, "gamma": 120.0}}}, "ground_state": {"method": "r²SCAN", "program": "dft", "energy_above_hull_meV_per_atom": 70, "magnetic_order": "ferromagnetic"}, "notes_on_the_results": {"notes": ["The remaining notes are on the crystal's structure and ground state.", "Learned potentials relaxed some other structures of this formula and put them higher, and DFT didn't calculate them, so one may still be lower."]}, "run_times": {"this_property": ["The learned potential PET-OMat, first guess at the structure, which DFT may not use (10 atoms): 10 s on 4 vCPUs (Intel Xeon).", "The learned potential PET-OMat, screening and relaxations of candidate slabs, 3 runs (at most 96 atoms): from 33 s (1 face) to 2.2 min (13 faces) on 16 vCPUs (Intel Xeon), summing to 3.4 min.", "r²SCAN relaxation in a fixed cell, 4 runs (spin-polarised, cell with vacuum): from 2.4 min (20 atoms, 49 k-points, 4 steps) to 12 min (30 atoms, 49 k-points, 11 steps) on 16 vCPUs (AMD EPYC), summing to 29 min.", "r²SCAN single point, 7 runs (spin-polarised): from 41 s (20 atoms, 121 k-points, cell with vacuum) to 7.6 min (30 atoms, 121 k-points, cell with vacuum) on 16 vCPUs (AMD EPYC), summing to 32 min.", "Together these used 17 vCPU-hours.", "These runs were for 4 cuts of its faces together."]}}